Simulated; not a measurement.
{"formula": "Li3Sm2DyTe6", "space_group": "C2/m", "property": "band gap", "method": {"name": "HSE06, without phonons or spin–orbit coupling, but for the values that name the coupling", "program": "our DFT code", "known_error": "In our tests on six semiconductors with 4f electrons in the core, HSE06's gap was narrower than the measured one, mostly an edge of absorption, by 0.35 eV on average and by up to 0.6."}, "notes": ["Real 4f levels can lie within the gap, and absorb light below it.", "Coordinates of k are in the reciprocal axes of the conventional cell.", "The remaining notes are on the crystal's structure and ground state.", "Sm and Dy are calculated as trivalent, with their 4f electrons held in the core, so those moments and levels are left out. Their PAW files are pslibrary's, regenerated with an added f projector that was set by agreement with VASP.", "Sm's empty 4f level may really lie below the conduction band, and narrow the gap.", "The ground state's values with spin–orbit coupling are our DFT code's without it, plus the changes that VASP finds in r²SCAN, since our DFT code can't add it with our PAW files that hold 4f electrons in the core."], "caution": "The crystal's structure or ground state is in some doubt; see the notes after the results.", "structure": {"cell": {"a": 7.558, "b": 13.092, "c": 7.467, "beta": 109.67}, "sites": [["Li", "2a", 0, 0, 0], ["Li", "4g", 0, 0.3328, 0], ["Sm", "4h", 0, 0.1667, 0.5], ["Dy", "2d", 0, 0.5, 0.5], ["Te", "4i", 0.2571, 0, 0.7572], ["Te", "8j", 0.2499, 0.1643, 0.242]], "relaxed_in": "r²SCAN+rVV10", "starting_structure": "a calculated one from the Alexandria database"}, "values": {"band_gap_eV": 1.42, "gap_type": "indirect", "valence_top_at": "Γ", "conduction_bottom_at": "zone-boundary point k = (0.5, 0.5, −0.5)", "least_direct_gap_eV": 2.14, "least_direct_gap_at": "zone-boundary point k = (0.5, 0.5, −0.5)", "band_gap_with_spin_orbit_eV": 1.15, "least_direct_gap_with_spin_orbit_eV": 2.04}, "ground_state": {"method": "r²SCAN+rVV10", "program": "our DFT code", "energy_above_hull_meV_per_atom": 1, "band_gap_eV": 1.11, "band_gap_with_spin_orbit_eV": 0.84, "magnetic_order_without_4f_moments": "none"}, "notes_on_the_results": {"notes": ["The gap with spin–orbit coupling is HSE06's, less the 0.27 eV that the coupling takes from the gap in VASP's r²SCAN on this structure. That is only an estimate, and may be too wide, since VASP's band edges weren't searched for. The least direct gap with it is estimated in the same way. The coupling can't be added in our DFT code, since our PAW files with 4f electrons in the core are only scalar-relativistic.", "The remaining notes are on the crystal's structure and ground state.", "The ground state's band edges weren't searched for again with spin–orbit coupling, so its gap with that may be too wide."]}, "run_times": {"this_property": ["Our DFT code, HSE06 single point with band energies (12 atoms, 40 k-points, bands at 2 k-points): 2.2 min on 16 vCPUs (Intel Xeon)."]}}